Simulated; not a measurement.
{"formula": "BaNiCuZn", "space_group": "R3m", "property": "electric field gradients and quadrupole couplings", "method": {"name": "r²SCAN", "program": "our DFT code", "known_error": "In our tests on 74 crystals, 83 quadrupole couplings of various elements lay typically 10% from the measured ones, and within 25% four times in five, though small ones can be far off."}, "notes": ["The gradients are for atoms at rest. Vzz is the tensor's principal value of largest size. A coupling is the size of eQVzz/h, for the isotope's tabulated quadrupole moment Q (Stone, IAEA, INDC(NDS)-0833, 2021).", "The gradient at Ni is less sure than the known error says. In our repeats of gradients over 0.3 × 10²¹ V/m² that passed our other checks, our DFT code's and VASP's sizes differed by over a quarter at 17 of 48 sites of Ni and 12 of 44 of Ir, against 4% of all others."], "caution": "Some of these results are doubtful; see the notes after them.", "structure": {"cell": {"a": 4.245, "c": 16.437}, "sites": [["Ba", "3a", 0, 0, 0], ["Ni", "3a", 0, 0, 0.1835], ["Cu", "3a", 0, 0, 0.8153], ["Zn", "3a", 0, 0, 0.5044]], "relaxed_in": "r²SCAN", "starting_structure": "a calculated one from the Alexandria database"}, "values": {"sites": {"Ba": {"Vzz_1e21_V_per_m2": -15.1, "asymmetry": 0.0, "isotope": "137Ba", "quadrupole_coupling_size_MHz": 86.2, "highest_NQR_line_MHz": 43.1}, "Ni": {"Vzz_1e21_V_per_m2": 4.12, "asymmetry": 0.0, "isotope": "61Ni", "quadrupole_coupling_size_MHz": 16.1, "highest_NQR_line_MHz": 8.06}, "Cu": {"Vzz_1e21_V_per_m2": 6.67, "asymmetry": 0.0, "Vzz_axis": "along c", "isotope": "63Cu", "quadrupole_coupling_size_MHz": 35.5, "highest_NQR_line_MHz": 17.7}, "Zn": {"Vzz_1e21_V_per_m2": 8.97, "asymmetry": 0.0, "isotope": "67Zn", "quadrupole_coupling_size_MHz": 26.5, "highest_NQR_line_MHz": 7.94}}}, "ground_state": {"method": "r²SCAN", "program": "our DFT code", "energy_above_hull_meV_per_atom": 10, "magnetic_order": "none"}, "notes_on_the_results": {"notes": ["By Löwdin's projections, Cu's d orbitals hold 9.78 electrons, and dxy + dx²−y² − (dxz + dyz)/2 − dz² is −0.02, with z along the axis of Vzz. These counts move charge from anions to cations, so they compare only between sites with like neighbours, and to about 0.03 electron. A positive imbalance makes Vzz more positive, but uneven p orbitals, which aren't counted, often outweigh it.", "At Ba, Ni and Zn, a coarser mesh of k-points may change the gradient by up to a quarter, or by 0.04 × 10²¹ V/m² where it is small."]}, "run_times": {"this_property": ["Our DFT code, r²SCAN single point with electric field gradients, 2 runs (4 atoms): 22 s (5,324 k-points) and 39 s (12,544 k-points) on 16 vCPUs (AMD EPYC).", "Our DFT code, r²SCAN single point (4 atoms, 2,560 k-points): 40 s on 4 vCPUs (AMD EPYC).", "Together these used 19 vCPU-minutes."]}}